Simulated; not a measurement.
{"formula": "KGdPo2", "space_group": "R-3m", "property": "refractive index and optical absorption", "method": {"name": "r²SCAN+rVV10 by independent particles, moved to HSE06's gap, without excitons, local fields, phonons or spin–orbit coupling", "program": "dft", "known_error": "In our test on PbTe, whose gap spin–orbit coupling nearly closes, this method falsely made it a solar cell of 28% efficiency."}, "notes": ["In a magnet one shift for all transitions is crude, and those within an ion's own shell, which colour many such crystals, are missing. If p, d or f levels of Po form a band edge, spin–orbit coupling mixes them, which can brighten a weak or forbidden transition, though not one that parity forbids, and can shrink the spread between polarisations. r²SCAN+rVV10 misplaces the f levels of Gd, so the transitions from or to them are unreliable.", "The onsets share the error of HSE06's gap. We have no test against measurement on compounds of Po or At, and in our tests on 56 of Tl, Pb or Bi, HSE06 without spin–orbit coupling missed the measured gap by 0.5 eV on average, and was usually too wide.", "The remaining notes are on the crystal's structure and ground state.", "Nearly all the compounds of Po from which the hull is built are copies of like elements' compounds, so a missing competing phase is likelier than usual.", "Without spin–orbit coupling, the gap in r²SCAN+rVV10 of a compound of Pb, Bi or Po can be far wider than the real one, as it is in PbTe and Bi₂Te₃.", "With spin–orbit coupling a gap in r²SCAN+rVV10 is usually too narrow, so it needn't be nearer the real one than the gap without.", "r²SCAN+rVV10 can choose the wrong magnetic order, or give one to a crystal that really has none."], "caution": "Some of these results are doubtful; see the notes after them.", "values": {"refractive_index_at_long_wavelengths": 2.69, "electronic_permittivity": 7.25, "refractive_index_at_589_nm": 3.28, "refractive_index_at_589_nm_by_polarisation": {"across c": 3.47, "along c": 2.87}, "birefringence_at_long_wavelengths": 0.234, "birefringence_at_589_nm": 0.595, "abbe_number": null, "onset_of_direct_absorption_at_1_per_μm_eV": 1.97, "onset_above_band_gap_eV": 0.33, "onset_of_direct_absorption_at_10_per_μm_eV": 2.52, "direct_absorption_at_589_nm_per_μm": 2.5, "efficiency_of_an_ideal_solar_cell_0.5_μm_thick_by_direct_absorption_percent": 22.0}, "structure": {"cell": {"a": 4.596, "c": 24.858}, "sites": [["K", "3a", 0, 0, 0], ["Gd", "3b", 0, 0, 0.5], ["Po", "6c", 0, 0, 0.2386]], "relaxed_in": "r²SCAN+rVV10", "starting_structure": "a guess, made by putting other elements into another crystal's structure, with its cell estimated from like compounds, by learned potentials and a fit to DFT's volumes"}, "ground_state": {"method": "r²SCAN+rVV10", "program": "dft", "energy_above_hull_meV_per_atom": 0, "magnetic_order": "antiferromagnetic"}, "notes_on_the_results": {"notes": ["Spin–orbit coupling takes much of r²SCAN+rVV10's gap, so this spectrum, which lacks it, may be far from the real one.", "Every transition is moved up by 0.26 eV, which makes the least direct gap 1.64 eV, as in HSE06. That is also its band gap.", "The transition across r²SCAN+rVV10's least direct gap is weak: its Kane energy 2|p|²/m is 0.31 eV, as a mean over polarisations (0.46 across c and 0.01 along c). That is summed over the 2 transitions within about 0.03 eV of the lowest. The first transition at that point whose mean Kane energy is 1 eV or more lies 0.92 eV higher.", "Direct absorption that is under 1 per μm, but can still matter in a thick piece, begins at the least direct gap of 1.64 eV.", "Some polarisation reaches 1 per μm at 1.75 eV, and at 2.31 eV all of them do, a spread of 0.56 eV. By axis, it is first reached at 1.90 eV across c and 2.31 eV along c.", "Up to 9 eV, the mean ε₂, smoothed by 0.1 eV, has peaks of 12 at 2.9 eV, 9.0 at 5.0 eV and 9.5 at 5.8 eV.", "Light of 589 nm lies above the direct gap, so the index there is the real part of a complex one, which we haven't tested and which can change fast with the wavelength. The mean index rises by 0.7687 from 656 to 486 nm, for an Abbe number of 3.0, which doesn't count, since the crystal absorbs at or near those wavelengths.", "Sunlight (AM1.5G) offers 24.2 mA/cm² above the band gap of 1.64 eV, of which a film 500 nm thick on a mirror, with no reflection at its front, absorbs 17.8. With only the radiative loss of a perfect absorber with that gap, a film's efficiency would be 22.0%.", "The order of its spins splits polarisations that the given structure makes alike, so the spread of the onsets is unsure, and the birefringence may owe something to that order.", "Spin–orbit coupling, which is left out, narrows the band gap by an estimated 0.69 eV, and may move the onsets by as much. The absorption at 589 nm could then be much stronger. A solar cell's efficiency could be far from this one."]}, "run_times": {"this_property": ["HSE06 single point with band energies (8 atoms, 45 k-points, bands at 8 k-points, spin-polarised): 2.0 min on 16 vCPUs (Intel Xeon).", "PBEsol+U single point (8 atoms, 12 k-points, spin-polarised): 15 s on 4 vCPUs (Intel Xeon).", "HSE06 single point (8 atoms, 45 k-points, spin-polarised): 39 s on 16 vCPUs (Intel Xeon).", "r²SCAN+rVV10 single point with independent-particle optics, 2 runs (8 atoms, 128 k-points, spin-polarised): 34 s (1 k-point for the optics, 39 empty bands) and 22 min (76 empty bands, k·p interpolation between the k-points) on 16 vCPUs (Intel Xeon).", "Together these used 6.6 vCPU-hours."]}}